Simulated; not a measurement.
{"formula": "VO(PO4)", "space_group": "C2/m", "property": "band gap under pressure", "method": {"name": "r²SCAN+rVV10, from cells of slightly less and more volume with the shape and atoms relaxed, at 0 K", "program": "dft", "known_error": "In our tests of r²SCAN on nine mostly stiff crystals without moments, the gap's dE/d ln V was on average 1.0 eV from the measured one and its dE/dP 7 meV per GPa, though a soft crystal's error per GPa can be many times that."}, "notes": ["Its molecules, chains or layers are only weakly bound to one another, so the modulus, and any slope per GPa, is rough.", "The remaining notes are on the crystal's structure and ground state.", "In our tests on thirteen oxides of pentavalent V, the gap in r²SCAN was from 13% narrower than the measured one to 30% wider, and more often wider."], "caution": "Some of these results are doubtful; see the notes after them.", "values": {"gap_slope_with_pressure_meV_per_GPa": 22.7, "gap_slope_with_log_volume_eV": -1.39, "least_direct_gap_slope_with_log_volume_eV": -1.46, "hydrostatic_bulk_modulus_GPa": 61.4}, "structure": {"cell": {"a": 8.678, "b": 6.184, "c": 6.199, "beta": 105.39}, "sites": [["V", "4i", 0.1841, 0, 0.2204], ["P", "4i", 0.2463, 0, 0.752], ["O", "4i", 0.1221, 0, 0.8909], ["O", "4i", 0.1525, 0, 0.5043], ["O", "4i", 0.3693, 0, 0.2746], ["O", "8j", 0.1457, 0.3004, 0.1953]], "relaxed_in": "r²SCAN+rVV10", "starting_structure": "a calculated one from the Materials Project"}, "ground_state": {"method": "r²SCAN+rVV10", "program": "dft", "energy_above_hull_meV_per_atom": 23, "band_gap_eV": 2.04, "magnetic_order": "none"}, "notes_on_the_results": {"notes": ["With 2% less and more volume (steps of 0.02 in ln V), and the shape and atoms relaxed, the pressure changes by +1.42 and −1.04 GPa, which is a bulk modulus of 61.4 GPa. Each 1% of volume changes a by 0.77%, b by 0.10% and c by 0.04%, and the angles too.", "The r²SCAN+rVV10 gap changes by +28 meV when squeezed and by −28 meV when stretched, so dE/d ln V is −1.39 eV and dE/dP is 22.7 meV per GPa.", "The least direct gap changes by +29 meV when squeezed and by −29 meV when stretched, so its dE/d ln V is −1.46 eV and its dE/dP is 23.8 meV per GPa.", "In this method a strain lowers the structure's energy, so it is mechanically unstable, and these results are for it with its symmetry kept.", "The remaining notes are on the crystal's structure and ground state.", "The crystal lies 23 meV per atom above another structure of this formula, one from the Materials Project in space group P4/n."]}, "run_times": {"this_property": ["r²SCAN+rVV10 relaxation in a fixed cell, 9 runs (14 atoms, 245 k-points): from 7 s (1 step) to 22 s (7 steps) on 16 vCPUs (AMD EPYC), summing to 2.2 min.", "r²SCAN+rVV10 single point with band energies, 3 runs (14 atoms, bands at 79 k-points): from 3 s to 7 s (both of those: 60 k-points) on 16 vCPUs (AMD EPYC), summing to 16 s.", "Together these used 40 vCPU-minutes."]}}